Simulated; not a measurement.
{"formula": "CePtGe", "space_group": "Pmmn", "property": "Bader charges", "method": {"name": "r²SCAN, with Bader's analysis of the density", "program": "our DFT code", "known_error": "In our tests on over 100 crystals, our DFT code's and VASP's mean charges of an element differed by 0.01 e in the median, and by about 0.3 e at most, in perchlorates, where our DFT code's match a calculation with all the electrons."}, "notes": ["Sites are numbered by element in the order of the structure's list, and are given only where an element's atoms differ by 0.05 e or more.", "A Bader charge is not an oxidation state: in a salt it's usually smaller, and in an alloy it also counts how the atoms share the space.", "Our own script averages the atoms' charges, and gives any maximum of the density on a bond between two like atoms of a non-metal or metalloid to those atoms.", "The values leave out spin–orbit coupling.", "The remaining notes are on the crystal's structure and ground state.", "r²SCAN leaves the 4f electron of trivalent Ce at the Fermi level, which can make an insulator a metal. A partly filled 4f shell has several states in r²SCAN, and a calculation can end in one that is up to 0.1 eV per atom above the lowest.", "r²SCAN can give a metal moments that are too large, or that the real one lacks, and can choose the wrong order."], "caution": "Some of these results are doubtful; see the notes after them.", "values": {"mean_charges_e": null}, "structure": {"origin_choice": 2, "cell": {"a": 4.465, "b": 14.747, "c": 7.606}, "sites": [["Ce", "2a", 0.25, 0.25, 0.2031], ["Ce", "2b", 0.25, 0.75, 0.2124], ["Ce", "4e", 0.25, 0.0034, 0.2841], ["Pt", "4e", 0.25, 0.1378, 0.5755], ["Pt", "4e", 0.25, 0.6041, 0.9183], ["Ge", "4e", 0.25, 0.1036, 0.9095], ["Ge", "4e", 0.25, 0.6555, 0.5888]], "relaxed_in": "r²SCAN", "starting_structure": "a calculated one from the Materials Project"}, "ground_state": {"method": "r²SCAN", "program": "our DFT code", "energy_above_hull_meV_per_atom": 0, "magnetic_order": "ferrimagnetic", "kind_of_order_is_decided_in_this_method": false}, "notes_on_the_results": {"notes": ["A run for this analysis departs from the ground state's: a moment differs by 1.75 μB. So one of the two isn't converged, or they are in different states. For that reason its figures, which follow, don't count as the crystal's values.", "Bader charges, in e, as each element's mean: Ce +1.57, Pt −1.27 and Ge −0.29.", "Where an element's atoms differ, their charges by site are: Ce1 +1.53, Ce2 +1.58, Ce3 +1.58, Ge1 −0.35 and Ge2 −0.23.", "The atoms' regions have mean volumes, in Å³, of: Ce 19.6, Pt 24.4 and Ge 18.6.", "The remaining notes are on the crystal's structure and ground state.", "The magnetic order is undecided, since the lowest states are too close to rank with confidence.", "In its magnetic order, a distortion shifts atoms by up to 0.06 Å, which is averaged out in the structure that is given."]}, "run_times": {"this_property": ["Our DFT code, r²SCAN single point with Bader charges, with its SCF unconverged (24 atoms, 216 k-points, spin-polarised): 60 min on 16 vCPUs (AMD EPYC).", "Our DFT code, r²SCAN single point with Bader charges (24 atoms, 216 k-points, spin-polarised): 67 min on 32 vCPUs (Intel Xeon).", "Together these used 52 vCPU-hours."]}}